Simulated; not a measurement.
{"formula": "GeSb4S7", "space_group": "P2_1/m", "property": "point defect", "of": {"defect": "interstitial Sb"}, "method": {"name": "r²SCAN+rVV10 supercell at one k-point, searched from several starting structures in PBEsol, corrected for its size, and set against HSE06's band edges", "program": "VASP 6.6.1, with our DFT code for the band edges and the permittivity, and pydefect 0.10.1 for the correction", "known_error": "This sort of defect wasn't checked systematically, but donors' levels deeper than 0.1 eV were 0.4 eV from measured ones on average, and anion vacancies' 0.6 eV; formation energies were 0.5 eV off for Schottky and Frenkel pairs, nearly all in halides, and a like calculation of neutral oxygen vacancies was 0.8 eV off."}, "notes": ["Charges from +3 to −3 were calculated, in a supercell of 72 atoms whose images lie 11.3 Å apart. There, at one mean-value k-point, away from Γ, VASP relaxed 25 defect structures with PBEsol, and then, with r²SCAN+rVV10, the best at each charge that the defect held. A relaxation stops, often at its first step in the second functional, once it is predicted to gain under 4 meV more in the first or 8 meV in the second, and that gain is counted. One that runs out of steps may have up to 50 meV left. The size correction (after Kumagai and Oba) uses a static permittivity of 11 to 90 by axis.", "The remaining notes are on the crystal's structure and ground state.", "The gap in r²SCAN+rVV10 is typically 20 to 30% too narrow, by our tests."], "caution": "Some of these results are doubtful; see the notes after them.", "structure": {"cell": {"a": 11.343, "b": 3.814, "c": 13.97, "beta": 104.97}, "sites": [["Ge", "2e", 0.1377, 0.25, 0.2924], ["Sb", "2e", 0.4245, 0.25, 0.8759], ["Sb", "2e", 0.555, 0.25, 0.613], ["Sb", "2e", 0.8378, 0.25, 0.0272], ["Sb", "2e", 0.8479, 0.25, 0.4515], ["S", "2e", 0.0099, 0.25, 0.6088], ["S", "2e", 0.026, 0.25, 0.8923], ["S", "2e", 0.261, 0.25, 0.4617], ["S", "2e", 0.3926, 0.25, 0.0434], ["S", "2e", 0.5409, 0.25, 0.3172], ["S", "2e", 0.7386, 0.25, 0.7524], ["S", "2e", 0.7467, 0.25, 0.1744]], "relaxed_in": "r²SCAN+rVV10", "starting_structure": "a guess, made by putting other elements into another crystal's structure, and relaxing or resizing it with learned potentials"}, "values": {"host_band_gap_eV": 1.63, "stable_charges": [3, -1, -2], "further_charges_may_be_stable": true, "transition_levels": [{"charges": "+3/-1", "above_valence_band_eV": 1.12, "below_conduction_band_eV": 0.51}, {"charges": "-1/-2", "above_valence_band_eV": 1.49, "below_conduction_band_eV": 0.14}], "formation_energy_with_fermi_level_at_valence_band_top_eV": {"+3": -1.41, "+2": 0.0, "+1": 0.91, "0": 2.02, "-1": 3.06, "-2": 4.55, "-3": 6.2}, "formation_energy_with_fermi_level_in_mid_gap_eV": 1.04, "growth_for_these_energies": {"favours_the_defect": "most", "chemical_potentials_from_elements_at_0_K_eV": {"Sb": 0.0}, "in_equilibrium_with": ["the phases into which the crystal would decompose, in its place", "elemental Sb"]}, "unpaired_electrons": {"+3": 0, "-1": 0, "-2": 1}, "capture_of_a_carrier": {"charge_before": -1, "captures": "hole", "zero_phonon_line_eV": 1.04, "relaxation_energy_eV": 0.26, "mean_phonon_energy_meV": 25, "huang_rhys_factor": 10.5, "classical_barrier_to_nonradiative_capture_eV": 0.58, "emission_peak_if_radiative_eV": 0.78, "emission_width_at_300_K_eV": 0.28}}, "ground_state": {"method": "r²SCAN+rVV10", "program": "our DFT code", "energy_above_hull_meV_per_atom": 25, "magnetic_order": "none"}, "notes_on_the_results": {"notes": ["Aligned by the mean electrostatic potential, HSE06's valence-band top lies 0.25 eV below r²SCAN+rVV10's, and its conduction-band bottom 0.16 eV above r²SCAN+rVV10's, whose gap is 1.22 eV with the supercell's settings. These values leave out spin–orbit coupling, which narrows the ground state's gap by 0.03 eV. Unless it is said below, a deep level stays put while those edges move, so its depth changes by that edge's shift.", "The level (+3/−1) takes more than one electron at once (negative U), and there the charge +2 lies 0.29 eV higher, +1 lies 0.09 eV higher and 0 lies 0.08 eV higher.", "At a charge of +3, it has 4 S at 2.44 to 2.69 Å. At a charge of −1, it has 1 S at 2.45 Å and 1 Sb at 2.81 Å, and one S atom has moved 1.4 Å off its site. At a charge of −2, with one unpaired electron and 54% of the atoms' spin on two Sb and two S, it has 1 S at 2.46 Å and 2 Sb at 2.80 to 2.98 Å, and one S atom has moved 1.5 Å off its site.", "At a charge of −3 it or the atoms near it can rearrange, but the best such structure that was found misses being stable by 0.03 eV where it comes nearest: it has 4 Sb at 2.84 to 3.01 Å and 6 S at 3.07 to 3.29 Å, and 2 S atoms have moved 0.6 to 0.7 Å away from it.", "These energies put the crystal 25 meV per atom above its competing phases of other formulas, which is within the functional's error, so it is taken as level with them, which narrows the chemical potentials' range or fixes them.", "At a charge of −1 the defect can capture a hole from the valence-band top, which frees 1.04 eV. The atoms then move, by 2.6 amu^½ Å in mass-weighted distance, and give 0.26 eV to phonons, so the emission peaks at 0.78 eV. Of that relaxation, 0.10 eV is the correction for the cell's size, mostly for the ions' polarisation beyond it. The motion and its forces are only those within the cell. By the forces that set off that motion, the phonons' mean energy is 25 meV, and so the Huang–Rhys factor is 11. That makes the band 0.19 eV wide at half its height in the cold, and 0.28 eV at 300 K. The two states' parabolas cross 0.58 eV up, which is the classical barrier to capture without light. Any error in HSE06's gap passes into these energies. This capture is at the level (0/−1), 1.04 eV above the valence-band top and 0.59 eV below the conduction-band bottom. That isn't among the levels above, since the state at a charge of 0 misses being stable by 0.08 eV where it comes nearest. In that state, with one unpaired electron and 45% of the atoms' spin on one Sb and one S, it has 1 S at 2.42 Å and 1 Sb at 2.82 Å, and one S atom has moved 1.3 Å away from it. Stiff modes rule the phonons' mean energy, so the Huang–Rhys factor is a lower bound. In our tests in GaN, this method's emission peaks were 0.15 to 0.9 eV too low.", "That near the conduction-band bottom, and at so high a charge, (−1/−2) may not lie in the gap at all, given the error of the correction for the cell's size. The search stops at a charge of +3, though the defect has more electrons to lose. So a level may be missing, and the formation energy too high where the Fermi level is low.", "With the Fermi level less than 0.47 eV above the valence-band top its energy is below zero, so it would form until it had pushed the Fermi level back.", "The level (−1/−2) lies inside r²SCAN's own conduction band, and would leave the gap if it moved with that edge to HSE06's. Each charge's spin was chosen at a k-point that splits degenerate levels, and in PBEsol unless another came close there, so a higher one may be the true one. Only its likeliest places were calculated, so a lower one may have been missed. Only the nearest neighbours are listed, so longer bonds may be left out.", "The remaining notes are on the crystal's structure and ground state.", "Learned potentials relaxed some other structures of this formula and put them higher, and DFT didn't calculate them, so one may still be lower."]}, "run_times": {"this_property": ["Our DFT code, r²SCAN single point (24 atoms, 18 k-points): 16 s on 4 vCPUs (AMD EPYC).", "Our DFT code, r²SCAN single point (24 atoms, 72 k-points): 10 s on 16 vCPUs (AMD EPYC).", "Our DFT code, r²SCAN single point with band energies, 3 runs (24 atoms): from 12 s (42 k-points, bands at 4 k-points) to 15 s (18 k-points, bands at 26 k-points) on 16 vCPUs (AMD EPYC), summing to 42 s.", "Our DFT code, HSE06 single point with band energies (24 atoms, 30 k-points, bands at 4 k-points): 5.1 min on 32 vCPUs (AMD EPYC).", "Our DFT code, r²SCAN DFPT Γ-point phonons, permittivity and Born charges with their ground state (24 atoms, 42 k-points, further k-points of its own for the field's response): 3.6 min on 16 vCPUs (AMD EPYC).", "Our DFT code, r²SCAN DFPT Γ-point phonons with their ground state (24 atoms, 160 k-points): 11 min on 16 vCPUs (AMD EPYC).", "pydefect, finite-size charge corrections, 30 runs: 2 to 5 s each on 4 vCPUs (Intel Xeon), summing to 80 s.", "Its runs, timed or not, include those on the perfect crystal, and any on an element, but not those behind its hull of competing phases."]}}